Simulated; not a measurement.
{"formula": "Hf5C4N", "space_group": "Immm", "property": "dilute substitutional solute", "of": {"solute": "Ge"}, "method": {"name": "r²SCAN supercell, relaxed in a fixed cell and corrected for its strain", "program": "dft", "known_error": "In pure non-magnetic metals, plain r²SCAN missed 22 measured heats of solution by 0.13 eV on average and up to 0.5, 32 changes of volume by 0.6 Å³ and up to 3.8, with transition metals' the worst, and 18 bindings with a vacancy by 0.07 eV and up to 0.2, and all three heats at saturation were 0.3 to 0.7 eV too high; no compound was checked."}, "notes": ["One atom of Ge took the place of one of C or N or Hf in a supercell of 60 atoms that repeats every 9.8 Å, and the atoms were relaxed in the fixed cell. Each of six unlike sites was calculated.", "An element's sites are numbered in the order in which the structure lists them.", "The values leave out spin–orbit coupling."], "values": {"replaces": "C", "site": ["C", "4j", 0.5, 0, 0.0986], "heat_of_solution_from_its_element_eV": 1.92, "chemical_potential_of_the_replaced_atom_for_that_heat_from_its_element_eV": -1.92, "heat_of_solution_at_saturation_eV": 3.07, "change_of_volume_Å3_per_solute_atom": 13.2}, "structure": {"cell": {"a": 3.268, "b": 4.615, "c": 16.346}, "sites": [["Hf", "2a", 0, 0, 0], ["Hf", "4i", 0, 0, 0.2], ["Hf", "4i", 0, 0, 0.3982], ["C", "4j", 0.5, 0, 0.0986], ["C", "4j", 0.5, 0, 0.3018], ["N", "2d", 0.5, 0, 0.5]], "relaxed_in": "r²SCAN", "starting_structure": "a calculated one from the Alexandria database"}, "ground_state": {"method": "r²SCAN", "program": "dft", "energy_above_hull_meV_per_atom": 0, "magnetic_order": "none"}, "notes_on_the_results": {"notes": ["Its heat of solution on C1 is 1.92 eV, counted from Ge (space group Fd-3m). That is for the growth of the host that favours the solute most, with a chemical potential, counted from the element at 0 K, of −1.92 eV for C, in equilibrium with solid Hf₃C₂N from Alexandria and solid Hf₆C₅ from Alexandria. The heat would be 1.99 eV on C2, 2.08 eV on N, 3.86 eV on Hf3, 4.37 eV on Hf1 and 4.60 eV on Hf2, in the growth that favours each. So those differences needn't be site preferences. The Ge prefers the site of C1 to that of N by 0.15 eV where the host is grown poorest in C or N, and the site of C1 to that of Hf3 by 0.02 eV where it is poorest in Hf. At saturation the heat on C1 is 3.07 eV, with chemical potentials, counted from the elements at 0 K, of 0.00 eV for Ge and −0.77 eV for C, in equilibrium with solid Hf₃C₂N from Alexandria and solid Hf₃GeC₂ (structure by analogy). That heat depends on how stable solid Hf₃C₂N and solid Hf₃GeC₂ really are, for which only a predicted structure was used. The higher the heat at saturation, the less dissolves.", "With the Ge on C1, relaxing moves the nearest atoms: 6 Hf by 0.16 Å outwards. The Ge stays on the site, and as nearest neighbours has 6 Hf at 2.47 Å. By the cell's stress and the host's bulk modulus, each atom of Ge would swell the crystal by 13.2 Å³, or 107% of a mean atom's volume. For the fixed cell's strain, 0.12 eV has been taken off its energy there. For a large misfit, larger cells changed the heats by up to 0.2 eV in our three tests, and may change them by more. This state has no moments, and no run started with one on the solute.", "On C2 the Ge would change the volume by +13.2 Å³, and has 6 Hf at 2.46 Å. On N it would change the volume by +15.0 Å³, and has 6 Hf at 2.47 Å. On Hf3 it would change the volume by −0.4 Å³, and has 4 C at 2.03 to 2.25 Å and 2 N at 2.74 Å. On Hf1 it would change the volume by −2.0 Å³, and has 4 C at 2.25 Å and 2 N at 2.35 Å.", "No site between the atoms was calculated. Each cell was relaxed again after the Ge had been pushed 0.3 Å off its place, so that no symmetry could hold it. That gained no more than 0.02 eV. A lower form may still have been missed. Zero-point motion and the entropy of vibrations are left out."]}, "run_times": {"this_property": ["Choice of a supercell: 3 s on 16 vCPUs (AMD EPYC).", "r²SCAN single point (10 atoms, 1,296 k-points): 1.7 min on 4 vCPUs (Intel Xeon 6975P-C).", "r²SCAN single point, 8 runs: from 20 s (10 atoms, 1,296 k-points) to 6.8 min (60 atoms, 216 k-points) on 16 vCPUs, summing to 34 min.", "r²SCAN relaxation in a fixed cell, 18 runs (60 atoms, 3×3×3 k-mesh): from 31 s (4 steps) to 3.8 min (5 steps) on 16 vCPUs, summing to 28 min.", "Together these used 17 vCPU-hours.", "Its runs, timed or not, include those on the perfect crystal, but not any shared ones behind its elements' energies and its competing phases."]}}